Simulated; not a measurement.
{"formula": "TlRhF6", "space_group": "C2/m", "property": "effective masses", "method": {"name": "r²SCAN+rVV10 without spin–orbit coupling or phonons, as the bare bands' conductivity masses, averaged over each edge's carriers at 300 K", "program": "The DFT code and BoltzTraP2 26.3.1"}, "notes": ["A carrier's mass is the harmonic mean over directions.", "The distance to the next band is the least at one k-point, among the states within 0.1 eV of the edge.", "Spin–orbit coupling on its heavy atoms can change the masses markedly.", "Values are capped at 50 mₑ. A heavier mass is only rough, and the interpolation's noise can make it far too light.", "The remaining notes are on the crystal's structure and ground state.", "In our tests on compounds of Rh, Ir, Pd, Pt or Au with oxygen or a halogen, the gap in r²SCAN+rVV10 was typically 30 to 50% narrower than HSE06's, which may itself be too wide."], "caution": "Some of these results are doubtful; see the notes after them.", "values": {"electron_mass_mₑ": 1.1, "electron_masses_by_direction_mₑ": {"at 3° from [10−1]": 0.52, "along b": 1.4, "at 4° from [101]": 7.4}, "electron_mass_within_layers_mₑ": 0.97, "electron_density_of_states_mass_mₑ": 1.6, "effective_density_of_conduction_states_at_300_K_per_cm3": 5.3e+19, "conduction_bottom_at": "Γ", "distance_to_the_next_conduction_band_eV": 1.48, "hole_mass_mₑ": 11, "hole_masses_by_direction_mₑ": {"at 17° from [10−1]": 5.7, "at 19° from [101]": 12, "along b": "over 50"}, "hole_mass_within_layers_mₑ": 7.7, "hole_density_of_states_mass_mₑ": 18, "effective_density_of_valence_states_at_300_K_per_cm3": 1.9e+21, "valence_top_at": "Γ", "distance_to_the_next_valence_band_eV": 0.01}, "structure": {"cell": {"a": 5.317, "b": 7.925, "c": 5.15, "beta": 101.93}, "sites": [["Tl", "2a", 0, 0, 0], ["Rh", "2d", 0, 0.5, 0.5], ["F", "4i", 0.2138, 0, 0.6866], ["F", "8j", 0.1981, 0.3397, 0.7549]], "relaxed_in": "r²SCAN+rVV10", "starting_structure": "a calculated one from the Alexandria database"}, "ground_state": {"method": "r²SCAN+rVV10", "program": "dft", "energy_above_hull_meV_per_atom": 72, "magnetic_order": "none"}, "notes_on_the_results": {"notes": ["Holes, whose edge lies at Γ: 5.66 mₑ at 17° from [10−1], 12.1 at 19° from [101] and 170 along b, with a harmonic mean of 11.3. Within the layers the mass runs from 5.66 mₑ at 17° from [10−1] to 12.1 at 19° from [101], with a harmonic mean of 7.71. Their density-of-states mass, with all bands and valleys, is 17.8 mₑ. At the edge's own wavevector, the next band lies 0.20 eV lower. Among the states within 0.1 eV of the edge, that vertical distance falls to about 0.01 eV.", "The gap of these bands, 1.16 eV, is well under HSE06's with spin–orbit coupling, 2.63, but HSE06 can overstate the gaps of such compounds, so either may be the nearer."], "on_the_method": {"known_error": "We have no test on bands as narrow as its holes', whose masses depend strongly on the functional, and whose real carriers often hop as small polarons."}}, "run_times": {"this_property": ["r²SCAN+rVV10 single point with band energies (8 atoms, 84 k-points, bands at 138 k-points): 15 s on 4 vCPUs (Intel Xeon).", "r²SCAN+rVV10 single point with band energies, 4 runs (8 atoms, 84 k-points): from 3 s (bands at 259 k-points) to 9 s (bands at 320 k-points) on 16 vCPUs, summing to 29 s.", "BoltzTraP2, band interpolation and Boltzmann transport (8 atoms, 4 bands, 659 irreducible k-points): 10 s on 4 vCPUs (AMD EPYC).", "Together these used 9.4 vCPU-minutes."]}}